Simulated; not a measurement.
{"formula": "Y3ScO6", "space_group": "R-3", "property": "dielectric response", "method": {"name": "r²SCAN perturbation theory, at 0 K", "program": "dft", "known_error": "In our tests against measurements, in r²SCAN, electronic permittivities under 5, in transition metals' compounds, were typically 10% off (4 crystals), and static ones under 20 were 4% off (85, mostly measured at room temperature)."}, "notes": ["The indices and the reflectance, at normal incidence, hold well below the gap and above the vibrations, and the polarisability is by Clausius and Mossotti's relation. A single permittivity is a mean over directions, and the single index and the reflectance follow from the mean electronic permittivity. The principal indices are listed lowest first, and the birefringence is their spread.", "Tensors have x along a and y in the plane of a and b, and a Born tensor is that of the atom at its site's listed position, with a row for each direction of the field. An element's sites are numbered in the structure's order.", "The listed frequencies are harmonic, at Γ and transverse, with each degenerate set given once. Stability away from Γ wasn't calculated.", "The remaining notes are on the crystal's structure and ground state.", "The gap in r²SCAN is typically 20 to 30% too narrow, by our tests."], "structure": {"cell": {"a": 9.444, "c": 10.956}, "sites": [["Y", "18f", 0.0412, 0.267, 0.2058], ["Sc", "3a", 0, 0, 0], ["Sc", "3b", 0, 0, 0.5], ["O", "18f", 0.0277, 0.1856, 0.8797], ["O", "18f", 0.0274, 0.2092, 0.4033]], "relaxed_in": "r²SCAN", "starting_structure": "a calculated one from the Materials Cloud three-dimensional crystals database, as copied in the data set Massive Atomic Diversity"}, "values": {"static_permittivity": 13.1, "electronic_permittivity": 3.86, "ionic_permittivity": 9.25, "refractive_index": 1.96, "principal_refractive_indices": [1.951, 1.97, 1.97], "birefringence": 0.02, "reflectance_below_the_gap": 0.106, "electronic_polarisability_Å3_per_formula_unit": 16.4, "static_permittivity_tensor": [[13.6, 0, 0], [0, 13.6, 0], [0, 0, 12.2]], "electronic_permittivity_tensor": [[3.88, 0, 0], [0, 3.88, 0], [0, 0, 3.81]], "born_charges_e": [{"site": "Y", "mean": 3.64, "tensor": [[3.86, 0.06, 0.07], [0.09, 3.53, 0.01], [0.02, -0.07, 3.52]]}, {"site": "Sc1", "mean": 3.77, "tensor": [[3.42, -0.02, 0], [0.02, 3.42, 0], [0, 0, 4.46]]}, {"site": "Sc2", "mean": 3.8, "tensor": [[4.22, 0.14, 0], [-0.14, 4.22, 0], [0, 0, 2.96]]}, {"site": "O1", "mean": -2.46, "tensor": [[-2.59, 0.13, -0.19], [0.11, -2.82, 0.36], [-0.19, 0.38, -1.98]]}, {"site": "O2", "mean": -2.44, "tensor": [[-2.14, 0.01, -0.07], [0.05, -2.39, 0.36], [0.04, 0.35, -2.78]]}], "infrared_active_frequencies_cm-1": [108, 127, 170, 191, 240, 276, 282, 283, 313, 336, 336, 355, 361, 375, 399, 403, 464, 473, 549, 577], "permittivity_that_each_adds": [0.0, 0.03, 0.06, 0.01, 0.04, 1.0, 0.81, 0.23, 1.59, 0.07, 2.12, 0.93, 0.13, 0.21, 0.69, 1.09, 0.06, 0.11, 0.05, 0.04], "other_optical_frequencies_cm-1": [152, 171, 182, 208, 246, 263, 281, 310, 340, 379, 380, 390, 408, 452, 490, 573, 604, 636], "highest_polar_longitudinal_frequency_cm-1": 652}, "ground_state": {"method": "r²SCAN", "program": "dft", "energy_above_hull_meV_per_atom": 0, "magnetic_order": "none"}, "notes_on_the_results": {"notes": ["Of the 9.25 that the ions add to the mean permittivity, 2.12 comes from the vibration at 336 cm⁻¹ (kinetic energy 47% O, 42% Sc and 11% Y), 1.59 from that at 313 cm⁻¹ (70% O and 21% Y) and 1.09 from that at 403 cm⁻¹ (77% O and 20% Sc). The lowest vibration that adds 0.1 or more is at 276 cm⁻¹ (52% O, 25% Y and 23% Sc), and adds 1.00. The polar vibrations' mean frequency, weighted by what each adds and taken over inverse squares, is 330 cm⁻¹.", "The lowest optical vibration's kinetic energy is 74% Y and 18% O, and the highest one's 99% O.", "The structure's symmetry forbids piezoelectricity."]}, "run_times": {"this_property": ["r²SCAN DFPT Γ-point phonons, permittivity and Born charges with their ground state (20 atoms, 54 k-points): 4.2 min on 16 vCPUs (AMD EPYC)."]}}